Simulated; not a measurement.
{"formula": "Rb3MoH7", "space_group": "Fmm2", "property": "refractive index and optical absorption", "method": {"name": "r²SCAN by independent particles, moved to HSE06's gap, without excitons, local fields, phonons or spin–orbit coupling", "program": "dft", "known_error": "We have no test on magnets, and in our tests on 54 other crystals with direct gaps over 1.2 eV, it missed the refractive index measured below the gap by 3% on average."}, "notes": ["In a magnet one shift for all transitions is crude, and those within an ion's own shell, which colour many such crystals, are missing.", "The onsets share the error of HSE06's gap. In our one test on a magnet of a 4d or 5d metal HSE06's gap was about 2 eV wider than the measured one, and in 44 magnetic insulators of 3d metals it missed by 0.7 eV on average.", "The remaining notes are on the crystal's structure and ground state.", "r²SCAN can choose the wrong magnetic order, or give one to a crystal that really has none."], "caution": "The crystal's structure or ground state is in some doubt; see the notes after the results.", "values": {"refractive_index_at_long_wavelengths": 1.74, "electronic_permittivity": 3.04, "refractive_index_at_589_nm": 1.78, "birefringence_at_long_wavelengths": 0.004, "birefringence_at_589_nm": 0.002, "abbe_number": 25, "onset_of_direct_absorption_at_1_per_μm_eV": 3.39, "onset_above_band_gap_eV": 0.15, "onset_of_direct_absorption_at_10_per_μm_eV": 4.87, "direct_absorption_at_589_nm_per_μm": 0, "efficiency_of_an_ideal_solar_cell_0.5_μm_thick_by_direct_absorption_percent": 1.1}, "structure": {"cell": {"a": 8.992, "b": 9.353, "c": 8.77}, "sites": [["Rb", "4a", 0, 0, 0], ["Rb", "8b", 0.25, 0.25, 0.2337], ["Mo", "4a", 0, 0, 0.4784], ["H", "4a", 0, 0, 0.6855], ["H", "8c", 0, 0.2003, 0.4772], ["H", "8d", 0.1119, 0, 0.3123], ["H", "8d", 0.1925, 0, 0.5351]], "relaxed_in": "r²SCAN", "starting_structure": "a calculated one from the Alexandria database"}, "ground_state": {"method": "r²SCAN", "program": "dft", "energy_above_hull_meV_per_atom": 33, "magnetic_order": "antiferromagnetic"}, "notes_on_the_results": {"notes": ["Every transition is moved up by 1.02 eV, which makes the least direct gap 3.24 eV, as in HSE06. That is also its band gap.", "The transition across r²SCAN's least direct gap is forbidden or nearly so: its Kane energy 2|p|²/m is under 0.01 eV. The first transition at that point whose mean Kane energy is 1 eV or more lies 2.68 eV higher.", "The polarisations' onsets lie close together: their spread, from where one reaches 1 per μm to where all do, is 0.04 eV.", "Up to 10 eV, the mean ε₂, smoothed by 0.1 eV, has peaks of 0.26 at 3.5 eV, 1.4 at 5.0 eV and 5.7 at 7.3 eV.", "The remaining notes are on the crystal's structure and ground state.", "Without a U, the gap in r²SCAN of a compound with moments on an open d shell can be several times too narrow."]}, "run_times": {"this_property": ["HSE06 single point with band energies (22 atoms, 32 k-points, bands at 1 k-point, spin-polarised): 34 s on 16 vCPUs (AMD EPYC).", "r²SCAN single point with independent-particle optics (22 atoms, 108 k-points, 133 bands, k·p interpolation between the k-points, spin-polarised): 87 s on 16 vCPUs (Intel Xeon).", "r²SCAN single point with independent-particle optics (22 atoms, 108 k-points, 1 k-point for the optics, 44 empty bands, spin-polarised): 45 s on 16 vCPUs (Intel Xeon).", "Together these used 44 vCPU-minutes."]}}